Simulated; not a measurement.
{"formula": "Sr3GeTe4", "space_group": "Pmn2_1", "property": "phonon spectrum", "method": {"name": "harmonic phonons by finite displacements in r²SCAN+rVV10", "program": "The DFT code for the forces and phonopy 4.13 for the interpolation, with our own scripts for the force constants and sums", "known_error": "In our tests of r²SCAN on insulators without moments, the highest optical frequency at Γ, without any longitudinal shift, was typically 1.3% from the measured one (91 crystals) and the entropy at 298 K 1.2% (62), with nine in ten within about 6 and 4%, but one soft polar mode was 30% too low."}, "notes": ["The force constants are from frozen waves at 8 distinct wavevectors, on a superlattice that is at least 13 Å across.", "The LO–TO splitting is from Born charges and ε∞ found by perturbation theory with r²SCAN.", "The optical frequencies at Γ are without the shift of the longitudinal modes.", "The sums over the modes are given whether or not the crystal survives to each temperature, and leave out anharmonicity and thermal expansion.", "An instability between the calculated wavevectors could be missed, as could a weak one to a uniform strain.", "The Debye temperature is that of a Debye spectrum with the same mean frequency, and can lie far from the usual one, which rests on the sound waves.", "The dispersion's lines are in the reciprocal axes of the conventional cell, and run from Γ up to the wave that doubles the primitive cell. A point with * is interpolated, which is least sure for the lowest branches, and can make a real mode imaginary. At ζ = 0 the longitudinal modes have their shift for that direction.", "Wavevectors q are in the reciprocal axes of the conventional cell.", "The values leave out spin–orbit coupling.", "The remaining notes are on the crystal's structure and ground state.", "The gap in r²SCAN+rVV10 is typically 20 to 30% too narrow, by our tests.", "With spin–orbit coupling a gap in r²SCAN+rVV10 is usually too narrow, so it needn't be nearer the real one than the gap without."], "structure": {"cell": {"a": 13.083, "b": 6.605, "c": 6.606}, "sites": [["Sr", "2a", 0, 0.2464, 0], ["Sr", "4b", 0.25, 0.2482, 0.4972], ["Ge", "2a", 0, 0.7878, 0.5395], ["Te", "2a", 0, 0.2075, 0.5031], ["Te", "2a", 0, 0.7496, 0.9589], ["Te", "4b", 0.2405, 0.7488, 0.498]], "relaxed_in": "r²SCAN+rVV10", "starting_structure": "a calculated one from the Alexandria database"}, "values": {"has_imaginary_modes": false, "highest_frequency_cm-1": 174, "optical_frequencies_at_gamma_cm-1": [32, 32, 35, 35, 42, 44, 44, 45, 46, 46, 47, 50, 60, 60, 62, 65, 69, 70, 72, 82, 86, 99, 103, 107, 117, 126, 130, 130, 131, 131, 132, 133, 133, 135, 135, 136, 136, 138, 138, 144, 144, 145, 146, 154, 156], "highest_longitudinal_frequency_at_gamma_cm-1": 174, "frequencies_at_zone_boundary_cm-1": {"q = (1/2, 0, 0)": [19, 19, 20, 20, 42, 42, 43, 43, 47, 47, 50, 50, 55, 55, 63, 63, 67, 67, 70, 70, 73, 73, 75, 75, 91, 91, 114, 114, 130, 130, 130, 130, 133, 133, 134, 134, 135, 135, 137, 137, 138, 138, 146, 146, 154, 154, 159, 159], "q = (0, 1/2, 0)": [27, 28, 31, 38, 38, 43, 45, 45, 49, 51, 52, 57, 60, 61, 64, 68, 81, 83, 94, 95, 98, 98, 100, 100, 102, 103, 107, 107, 110, 110, 119, 122, 130, 132, 133, 133, 133, 134, 134, 135, 136, 137, 144, 146, 152, 152, 165, 166], "q = (0, 0, 1/2)": [30, 30, 31, 31, 41, 41, 45, 45, 52, 52, 52, 52, 63, 63, 65, 65, 82, 82, 94, 94, 98, 98, 100, 100, 103, 103, 107, 107, 110, 110, 119, 119, 132, 132, 133, 133, 134, 134, 134, 134, 136, 136, 145, 145, 152, 152, 165, 165], "q = (1/2, 0, 1/2)": [33, 33, 42, 42, 46, 46, 49, 49, 56, 56, 58, 58, 62, 62, 64, 64, 78, 78, 82, 82, 98, 98, 101, 101, 102, 102, 103, 103, 113, 113, 126, 126, 127, 127, 132, 132, 134, 134, 135, 135, 139, 139, 145, 145, 154, 154, 166, 166], "q = (1/2, 1/2, 0)": [34, 34, 41, 41, 46, 46, 49, 49, 55, 55, 58, 58, 62, 62, 66, 66, 77, 77, 83, 83, 99, 99, 100, 100, 102, 102, 104, 104, 113, 113, 126, 126, 128, 128, 132, 132, 134, 134, 136, 136, 138, 138, 146, 146, 154, 154, 166, 166], "q = (0, 1/2, 1/2)": [34, 34, 42, 42, 47, 47, 53, 53, 61, 61, 80, 80, 93, 93, 93, 93, 94, 94, 95, 95, 99, 99, 99, 99, 101, 101, 102, 102, 106, 106, 111, 111, 116, 116, 116, 116, 128, 128, 139, 139, 145, 145, 149, 149, 164, 164, 170, 170], "q = (1/2, 1/2, 1/2)": [39, 39, 42, 42, 53, 53, 63, 63, 65, 65, 75, 75, 79, 79, 93, 93, 94, 94, 94, 94, 100, 100, 100, 100, 100, 100, 108, 108, 108, 108, 110, 110, 112, 112, 115, 115, 137, 137, 138, 138, 144, 144, 146, 146, 166, 166, 169, 169]}, "dispersion_cm-1": {"(ζ, 0, 0)": {"ζ = 0": [0, 0, 0, 32, 33, 35, 35, 44, 44, 45, 46, 46, 47, 50, 60, 60, 62, 65, 69, 70, 72, 81, 82, 86, 99, 107, 117, 118, 126, 130, 130, 131, 131, 132, 133, 133, 135, 135, 136, 136, 137, 137, 144, 144, 145, 154, 156, 168], "ζ = 1/4*": [10, 10, 26, 27, 28, 38, 39, 44, 44, 46, 47, 52, 54, 56, 57, 58, 64, 67, 69, 70, 75, 76, 78, 81, 94, 104, 113, 117, 126, 130, 130, 130, 131, 133, 133, 134, 135, 136, 136, 137, 138, 141, 146, 146, 146, 154, 156, 166], "ζ = 1/2": [19, 19, 20, 20, 42, 42, 43, 43, 47, 47, 50, 50, 55, 55, 63, 63, 67, 67, 70, 70, 73, 73, 75, 75, 91, 91, 114, 114, 130, 130, 130, 130, 133, 133, 134, 134, 135, 135, 137, 137, 138, 138, 146, 146, 154, 154, 159, 159]}, "(0, ζ, 0)": {"ζ = 0": [0, 0, 0, 32, 32, 35, 35, 42, 44, 44, 45, 46, 46, 47, 50, 60, 61, 63, 65, 69, 70, 72, 82, 86, 99, 103, 107, 117, 126, 130, 131, 131, 132, 133, 133, 135, 135, 136, 136, 136, 137, 139, 144, 145, 146, 153, 154, 174], "ζ = 1/4*": [18, 18, 33, 36, 37, 38, 40, 44, 46, 47, 51, 55, 58, 60, 64, 65, 67, 71, 72, 75, 83, 84, 85, 90, 99, 104, 108, 114, 117, 121, 128, 129, 131, 131, 132, 133, 135, 135, 135, 137, 140, 141, 144, 146, 151, 153, 159, 170], "ζ = 1/2": [27, 28, 31, 38, 38, 43, 45, 45, 49, 51, 52, 57, 60, 61, 64, 68, 81, 83, 94, 95, 98, 98, 100, 100, 102, 103, 107, 107, 110, 110, 119, 122, 130, 132, 133, 133, 133, 134, 134, 135, 136, 137, 144, 146, 152, 152, 165, 166]}, "(0, 0, ζ)": {"ζ = 0": [0, 0, 0, 32, 32, 35, 35, 42, 44, 45, 45, 46, 46, 47, 50, 60, 61, 63, 65, 70, 70, 72, 82, 86, 99, 103, 107, 117, 126, 130, 131, 131, 132, 133, 133, 135, 135, 136, 136, 137, 137, 140, 144, 144, 146, 151, 156, 174], "ζ = 1/4*": [18, 18, 34, 35, 36, 40, 42, 43, 43, 48, 48, 53, 58, 63, 64, 67, 67, 69, 70, 75, 84, 84, 84, 89, 99, 102, 111, 112, 117, 120, 128, 129, 131, 131, 132, 133, 134, 135, 136, 137, 141, 142, 144, 146, 150, 152, 160, 170], "ζ = 1/2": [30, 30, 31, 31, 41, 41, 45, 45, 52, 52, 52, 52, 63, 63, 65, 65, 82, 82, 94, 94, 98, 98, 100, 100, 103, 103, 107, 107, 110, 110, 119, 119, 132, 132, 133, 133, 134, 134, 134, 134, 136, 136, 145, 145, 152, 152, 165, 165]}}, "density_of_states": {"bin_width_cm-1": 10, "percent_of_modes": [0, 0, 1, 6, 8, 7, 8, 8, 6, 7, 7, 5, 8, 13, 7, 3, 5, 0]}, "mean_frequency_cm-1": 97, "mean_frequency_by_element_cm-1": {"Sr": 108, "Ge": 102, "Te": 88}, "debye_temperature_of_the_mean_frequency_K": 187, "widest_gap_cm-1": 0, "zero_point_energy_meV_per_atom": 18.1, "vibrational_free_energy_meV_per_atom": {"50 K": 16, "100 K": 8, "200 K": -23, "298 K": -65, "600 K": -241, "1000 K": -535}, "vibrational_entropy_J_per_K_mol_atoms": {"50 K": 9.0, "100 K": 21.3, "200 K": 37.0, "298 K": 46.6, "600 K": 63.9, "1000 K": 76.6}, "isochoric_heat_capacity_J_per_K_mol_atoms": {"50 K": 13.8, "100 K": 20.9, "200 K": 23.8, "298 K": 24.4, "600 K": 24.8, "1000 K": 24.9}, "isochoric_specific_heat_at_298_K_J_per_g_K": 0.231, "mean_on_site_force_constant_N_per_m": {"Sr": 66, "Ge": 58, "Te": 69}, "rms_displacement_along_one_axis_at_298_K_Å": {"Sr": 0.116, "Ge": 0.172, "Te": 0.12}, "rms_displacement_along_one_axis_at_0_K_Å": {"Sr": 0.046, "Ge": 0.058, "Te": 0.043}, "rms_displacement_by_axis_at_298_K_Å": {"Sr": {"a": 0.114, "b": 0.117, "c": 0.117}, "Ge": {"a": 0.221, "b": 0.142, "c": 0.142}, "Te": {"a": 0.121, "b": 0.12, "c": 0.12}}}, "ground_state": {"method": "r²SCAN+rVV10", "program": "dft", "energy_above_hull_meV_per_atom": 57, "magnetic_order": "none"}, "notes_on_the_results": {"notes": ["The zone's boundary is listed only where a wave doubles the cell. The softest mode there has 60% of its kinetic energy on Te and 32% on Sr.", "The spectrum has no gap wider than 6 cm⁻¹."]}, "run_times": {"this_property": ["r²SCAN+rVV10 single point (16 atoms, 64 k-points): 82 s on 4 vCPUs (Intel Xeon).", "r²SCAN+rVV10 single point, 118 runs: from 16 s (16 atoms, 64 k-points) to 1.9 min (32 atoms, 32 k-points) on 16 vCPUs, summing to 1.9 h.", "r²SCAN DFPT permittivity and Born charges with their ground state (16 atoms, 24 k-points, 96-point k-mesh for the density and further k-points of its own for the field's response): 3.5 min on 16 vCPUs (Intel Xeon).", "phonopy, phonon spectrum and thermal properties from given force constants (16 atoms): 2 s on 4 vCPUs (AMD EPYC).", "phonopy, phonon density of states from given force constants (16 atoms): 2 s on 4 vCPUs (AMD EPYC).", "phonopy, phonon dispersion from given force constants (16 atoms): 2 s on 4 vCPUs (AMD EPYC).", "Together these used 32 vCPU-hours."]}}